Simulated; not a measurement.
{"formula": "C16H24Cl6N2Pt", "space_group": "P-1", "property": "relaxed structure and formation energy", "method": {"name": "r²SCAN+rVV10", "program": "dft", "known_error": "On molecular and organic crystals with hydrogen in our tests, none with a Hubbard U, it put 14 formation energies 0.1 eV per atom below their measured enthalpies, and made volumes 5% too small, on average. Its competing phases and elements may have used any of our builds. Put on one zero, their energies agreed within 0.13 meV per atom in nine of ten, but about one magnetic run in fifty ended in another state."}, "notes": ["The values with spin–orbit coupling rest on a further run, with no atom moved. All the others leave it out.", "The hull is built from a list of measured and predicted phases of these elements, in the same method. Most of those were relaxed by a learned potential and then loosely by DFT, which in a few left the potential's cell as it was.", "In our tests the cohesive energies of 22 transition metals missed by 0.4 eV per atom on average, and a compound carries its elements' errors in proportion.", "The formation energy leaves out zero-point energy, which matters with so much hydrogen, and in our tests those of compounds rich in N–H bonds lay 0.06 to 0.19 eV per atom below their measured enthalpies.", "The cohesive energy is relative to free atoms, and not to free molecules.", "An organic compound can lie far above the hull and still keep, since its bonds change only over high barriers.", "The groups are judged by their atoms' distances, and leave out bonds to metals.", "A label such as H1 counts that element's sites, in the structure's order.", "The formation energy is relative to N₂ molecules, H₂ molecules, fcc Pt, graphite and Cl₂ molecules.", "Our list of phases has no other structure of this formula, so none was compared.", "In a crystal of molecules, the gap in r²SCAN+rVV10 was typically 35 to 45% narrower than by G₀W₀ in our tests.", "With spin–orbit coupling a gap in r²SCAN+rVV10 is usually too narrow, so it needn't be nearer the real one than the gap without."], "values": {"formation_energy_eV_per_atom": -0.276, "energy_above_hull_meV_per_atom": 91, "cohesive_energy_eV_per_atom": 4.42, "band_gap_eV": 2.54, "gap_is_direct": false, "least_direct_gap_eV": 2.59, "density_g_per_cm3": 2.05, "volume_Å3_per_atom": 10.79, "magnetic_order": "none", "formation_energy_with_spin_orbit_eV_per_atom": -0.277, "band_gap_with_spin_orbit_eV": 2.4, "least_direct_gap_with_spin_orbit_eV": 2.44, "covalent_groups_of_non_metals_per_formula_unit": {"C8H12N": 2}, "dimensions_of_bonding": 0, "is_polar": false, "nearest_neighbours_Å": {"N–H": 1.03, "H–C": 1.08, "N–C": 1.35, "C–C": 1.38, "H–Cl": 2.25, "Pt–Cl": 2.33}, "neighbours": {"N": "1 H at 1.03 Å and 2 C at 1.35 Å (C–N–C 124°)", "H1, H2, H3, H4, H5, H6, H7, H9, H10, H11 and H12": "1 C at 1.08 to 1.10 Å", "H8": "1 N at 1.03 Å, facing 1 Cl at 2.25 Å (N–H···Cl 174°)", "Pt": "6 Cl at 2.33 Å [PtCl₆ octahedron]", "C1, C6 and C8": "3 H at 1.09 to 1.10 Å and 1 C at 1.48 to 1.49 Å", "C2": "3 C (2 at 1.40 and 1 at 1.49 Å)", "C3 and C4": "1 H at 1.08 Å and 2 C at 1.38 to 1.40 Å (C–C–C 120 to 121°)", "C5 and C7": "1 N at 1.35 Å and 2 C at 1.38 to 1.48 Å", "Cl1 and Cl2": "1 Pt at 2.33 Å", "Cl3": "1 H at 2.25 Å (bonded to another atom) and 1 Pt at 2.33 Å"}, "lowest_mixture_of_other_formulas": [{"formula": "CH4", "space_group": "I-43m", "share_of_atoms": 0.408, "formation_energy_eV_per_atom": -0.258, "structure_is_from": "the Materials Project"}, {"formula": "(NH4)2PtCl6", "space_group": "P2_1/c", "share_of_atoms": 0.347, "formation_energy_eV_per_atom": -0.754, "structure_is_by_analogy": true}, {"formula": "C", "share_of_atoms": 0.245}], "energy_above_that_mixture_meV_per_atom": 91}, "structure": {"cell": {"a": 7.315, "b": 8.998, "c": 9.417, "alpha": 98.99, "beta": 109, "gamma": 109.21}, "sites": [["N", "2i", 0.2771, 0.7807, 0.6737], ["H", "2i", 0.1581, 0.443, 0.1861], ["H", "2i", 0.1332, 0.0246, 0.6558], ["H", "2i", 0.2024, 0.5682, 0.8314], ["H", "2i", 0.149, 0.6258, 0.1366], ["H", "2i", 0.2454, 0.8793, 0.3432], ["H", "2i", 0.2568, 0.439, 0.4622], ["H", "2i", 0.2758, 0.1031, 0.5432], ["H", "2i", 0.2848, 0.8301, 0.7827], ["H", "2i", 0.2423, 0.4151, 0.7169], ["H", "2i", 0.3917, 0.6102, 0.2228], ["H", "2i", 0.4099, 0.108, 0.7413], ["H", "2i", 0.4606, 0.599, 0.8499], ["Pt", "1a", 0, 0, 0], ["C", "2i", 0.2334, 0.5772, 0.2226], ["C", "2i", 0.2507, 0.6498, 0.3824], ["C", "2i", 0.2562, 0.8077, 0.4257], ["C", "2i", 0.2617, 0.5619, 0.4925], ["C", "2i", 0.2692, 0.873, 0.5732], ["C", "2i", 0.2724, 0.0372, 0.6305], ["C", "2i", 0.2761, 0.6292, 0.6401], ["C", "2i", 0.2948, 0.5471, 0.7659], ["Cl", "2i", 0.1656, 0.227, 0.9274], ["Cl", "2i", 0.1888, 0.1559, 0.2637], ["Cl", "2i", 0.2701, 0.9123, 0.0155]], "relaxed_in": "r²SCAN+rVV10", "before_relaxation": {"source": "a measured one from the Crystallography Open Database", "space_group": "P-1", "cell": {"a": 7.63, "b": 9.133, "c": 9.46, "alpha": 99.2, "beta": 109.68, "gamma": 108.47}, "sites": [["N", "2i", 0.2844, 0.7837, 0.6826], ["H", "2i", 0.1094, 0.4789, 0.1773], ["H", "2i", 0.1645, 0.0263, 0.6636], ["H", "2i", 0.2007, 0.5438, 0.8102], ["H", "2i", 0.2215, 0.6517, 0.169], ["H", "2i", 0.2448, 0.8634, 0.359], ["H", "2i", 0.2611, 0.462, 0.4779], ["H", "2i", 0.267, 0.0863, 0.5535], ["H", "2i", 0.2918, 0.8248, 0.7739], ["H", "2i", 0.31, 0.4522, 0.7411], ["H", "2i", 0.3464, 0.5531, 0.238], ["H", "2i", 0.4017, 0.1007, 0.7262], ["H", "2i", 0.437, 0.6225, 0.8675], ["Pt", "1a", 0, 0, 0], ["C", "2i", 0.23, 0.5769, 0.2291], ["C", "2i", 0.2496, 0.6508, 0.3909], ["C", "2i", 0.254, 0.8052, 0.4314], ["C", "2i", 0.2651, 0.566, 0.5035], ["C", "2i", 0.2721, 0.8722, 0.5803], ["C", "2i", 0.2767, 0.0359, 0.6358], ["C", "2i", 0.2858, 0.6361, 0.6501], ["C", "2i", 0.3106, 0.5564, 0.7789], ["Cl", "2i", 0.1501, 0.2234, 0.9298], ["Cl", "2i", 0.1751, 0.1518, 0.2634], ["Cl", "2i", 0.2671, 0.9228, 0.0198]]}}, "measured": ["Measured at 298 K: a = 7.630 Å, b = 9.133 Å, c = 9.460 Å, α = 99.20°, β = 109.68° and γ = 108.47° (Kalateh et al., Acta Crystallographica E, 2008; COD 2219611). The relaxed volume is 5.9% smaller. In the measured cell, the relaxed fractional coordinates put every atom but H within 0.14 Å of its measured place, and every H within 0.60 Å. A measured place of H is often rough, above all where it was found with X-rays, which hardly see H and put it too near the atom that it is bonded to."], "notes_on_the_results": {"notes": ["DFT reaches this structure both by itself and after a learned potential has taken the relaxation's first steps. No distortion of lower symmetry was looked for, except any that an order of spins or orbitals brings, so the crystal may be unstable against one.", "Its volume ends 6% smaller than in the measured structure from which it began. The calculation leaves out thermal and zero-point expansion.", "The strongest bonds, judged by their lengths, form separate C₈H₁₂N and PtCl₆ groups, and the shortest contact between those is H–Cl at 2.25 Å. Between atoms other than H it is N–Cl at 3.27 Å.", "No moments survive from a start with parallel spins.", "The band gap is indirect, from the zone-boundary point k = (−0.5, 0.5, 0.5) to the zone-boundary point k = (0, 0, 0.5). The least direct gap lies at the zone-boundary point k = (0, 0.5, −0.5). Here k is in the reciprocal axes of the conventional cell."]}, "run_times": {"relaxation_and_ground_state": ["The learned potential PET-MAD, first guess at the structure, which DFT may not use (49 atoms): 21 s on 4 vCPUs (Intel Xeon).", "r²SCAN+rVV10 single point, 3 runs (49 atoms): from 12 s (3×3×3 k-mesh, spin-polarised) to 25 s (12 k-points) on 16 vCPUs (Intel Xeon), summing to 54 s.", "r²SCAN+rVV10 relaxation, 3 runs (49 atoms): from 20 s (12 k-points, 12 steps) to 62 s (3×3×3 k-mesh, 16 steps) on 16 vCPUs (Intel Xeon), summing to 1.8 min.", "r²SCAN+rVV10 single point with band energies, 2 runs (49 atoms, 24 k-points): 27 s (bands at 93 k-points) and 69 s (bands at 51 k-points) on 16 vCPUs (Intel Xeon).", "r²SCAN+rVV10+SOC single point with band energies, 2 runs (49 atoms, 12 k-points): 24 s (bands at 13 k-points) and 32 s (with a search for the band edges over many further k-points) on 16 vCPUs (Intel Xeon).", "Together these used 85 vCPU-minutes."]}}